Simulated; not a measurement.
{"series": "Groups on a site of S, in monolayer MoS₂", "what_changes": "what is put in", "about": "These values are gathered from the members' own records, and the series may have further members that aren't given here. A pair of members is compared in the methods that have both. The methods disagree on it if two put it in opposite orders, each by more than any stated margin, and it's otherwise too close to tell if one is within that margin. Signs are counted likewise. A percentage is null where the mean size is within the margin. Agreement between methods doesn't show that they're right.", "quantities": [{"quantity": "the neutral defect's formation energy, with every element from its own phase, in eV", "methods_and_checks": ["Plane-wave DFT, of single defects or pairs in free-standing monolayers, in cells of 72 to 252 sites at Γ, with no spin–orbit coupling. Each charge's lowest shape and spin was searched for, and charged cells are corrected to a lone defect. HSE06, r²SCAN+rVV10 and rev-vdW-DF2 are relaxed on their own lattices. The screened hybrid, whose exact exchange follows the sheet's screening, is a single point on HSE06's structure. X_Y is X on a site of Y, v a vacancy, ad an adatom and i an interstitial. The levels missed their lab check, by about 15% of the gap against 12 that were measured on substrates, and ordered those no better than chance. HSE06's type of doping was right in 24 of 26 cases. No formation energy was checked against a measurement."], "members": [{"member": "CH_S", "note": "In rev-vdW-DF2 a carrier spreads over the cell, unlike in HSE06.", "HSE06": 2.91, "r²SCAN+rVV10": 2.79, "rev-vdW-DF2": 2.71}, {"member": "CH₂_S", "HSE06": 2.18, "r²SCAN+rVV10": 2.17, "rev-vdW-DF2": 2.19}, {"member": "NH_S", "HSE06": 0.28, "r²SCAN+rVV10": 0.08, "rev-vdW-DF2": 0.14}, {"member": "CH₃_S", "note": "At the charge 0 the same atoms were 0.1 eV lower as another defect, in HSE06, which isn't counted.", "HSE06": 3.0, "r²SCAN+rVV10": 2.97, "rev-vdW-DF2": 3.11}, {"member": "NH₂_S", "HSE06": 1.45, "r²SCAN+rVV10": 1.27, "rev-vdW-DF2": 1.47}, {"member": "OH_S", "note": "At the charge 0, r²SCAN+rVV10 has another shape or spin than HSE06, and rev-vdW-DF2 starts from that.", "HSE06": -0.16, "r²SCAN+rVV10": -0.43, "rev-vdW-DF2": -0.32}, {"member": "NH₃_S", "note": "At the charge 0 the same atoms were 1.6 eV lower as another defect, in HSE06, which isn't counted.", "HSE06": 1.82, "r²SCAN+rVV10": 1.71, "rev-vdW-DF2": 1.79}, {"member": "OH₂_S", "note": "At the charge 0 the same atoms were 1.7 eV lower as another defect, in HSE06, which isn't counted.", "HSE06": 0.69, "r²SCAN+rVV10": 0.4, "rev-vdW-DF2": 0.45}, {"member": "CN_S", "HSE06": 3.94, "r²SCAN+rVV10": 3.65, "rev-vdW-DF2": 3.58}, {"member": "CO_S", "HSE06": 1.44, "r²SCAN+rVV10": 1.15, "rev-vdW-DF2": 1.11}, {"member": "N₂_S", "note": "At the charge 0 the same atoms were 0.8 eV lower as another defect, in HSE06, which isn't counted.", "HSE06": 3.7, "r²SCAN+rVV10": 3.16, "rev-vdW-DF2": 3.22}, {"member": "CF_S", "HSE06": 0.98, "r²SCAN+rVV10": 0.73, "rev-vdW-DF2": 0.72}, {"member": "NO_S", "note": "At −1 the NO has parted, so that level joins two forms.", "HSE06": 1.79, "r²SCAN+rVV10": 1.27, "rev-vdW-DF2": 1.15}, {"member": "SiH_S", "HSE06": 2.5, "r²SCAN+rVV10": 2.55, "rev-vdW-DF2": 2.46}, {"member": "O₂_S", "HSE06": -1.34, "r²SCAN+rVV10": -1.89, "rev-vdW-DF2": -1.92}, {"member": "PH_S", "HSE06": 0.74, "r²SCAN+rVV10": 0.84, "rev-vdW-DF2": 0.89}], "agreement": {"margin": 0.1, "all methods": {"on_each_member's_sign": {"agree": 15, "disagree": 0, "too_close_to_tell": 1}, "on_each_pair's_order": {"agree": 113, "disagree": 2, "too_close_to_tell": 5}}, "r²SCAN+rVV10 against HSE06": {"on_each_member's_sign": {"agree": 15, "disagree": 0, "too_close_to_tell": 1}, "on_each_pair's_order": {"agree": 114, "disagree": 1, "too_close_to_tell": 5}, "mean_difference": -0.219, "mean_absolute_difference_as_percent_of_the_mean_size": 13.1, "mean_absolute_difference_in_changes_between_members_as_percent_of_their_mean_size": 14.0}, "rev-vdW-DF2 against HSE06": {"on_each_member's_sign": {"agree": 16, "disagree": 0}, "on_each_pair's_order": {"agree": 113, "disagree": 2, "too_close_to_tell": 5}, "mean_difference": -0.198, "mean_absolute_difference_as_percent_of_the_mean_size": 13.0, "mean_absolute_difference_in_changes_between_members_as_percent_of_their_mean_size": 16.7}}}, {"quantity": "the (+1/0) level, in eV above the middle of each method's own gap", "methods_and_checks": ["Plane-wave DFT, of single defects or pairs in free-standing monolayers, in cells of 72 to 252 sites at Γ, with no spin–orbit coupling. Each charge's lowest shape and spin was searched for, and charged cells are corrected to a lone defect. HSE06, r²SCAN+rVV10 and rev-vdW-DF2 are relaxed on their own lattices. The screened hybrid, whose exact exchange follows the sheet's screening, is a single point on HSE06's structure. X_Y is X on a site of Y, v a vacancy, ad an adatom and i an interstitial. The levels missed their lab check, by about 15% of the gap against 12 that were measured on substrates, and ordered those no better than chance. HSE06's type of doping was right in 24 of 26 cases. No formation energy was checked against a measurement."], "members": [{"member": "CH_S", "note": "HSE06's gap is 2.22 eV. The defect overlaps its images, so this value depends on the cell's size.", "HSE06": -1.34, "screened hybrid": -1.29}, {"member": "CH₂_S", "note": "No such level was found in or near the gap."}, {"member": "NH_S", "note": "No such level was found in or near the gap."}, {"member": "CH₃_S", "note": "HSE06's gap is 2.22 eV. At the charge 0 the same atoms were 0.1 eV lower as another defect, in HSE06, which isn't counted.", "HSE06": 0.03, "screened hybrid": 0.05, "r²SCAN+rVV10": 0.04, "rev-vdW-DF2": 0.09}, {"member": "NH₂_S", "note": "HSE06's gap is 2.22 eV. In HSE06 at the charge +1 the group has parted, so this level includes breaking its bond.", "HSE06": -0.26, "screened hybrid": -0.24, "r²SCAN+rVV10": -0.26, "rev-vdW-DF2": -0.17}, {"member": "OH_S", "note": "HSE06's gap is 2.22 eV. At the charge 0, r²SCAN+rVV10 has another shape or spin than HSE06, and rev-vdW-DF2 starts from that.", "HSE06": 0.41, "screened hybrid": 0.44, "r²SCAN+rVV10": 0.39, "rev-vdW-DF2": 0.36}, {"member": "NH₃_S", "note": "HSE06's gap is 2.22 eV. At the charge 0 the same atoms were 1.6 eV lower as another defect, in HSE06, which isn't counted.", "HSE06": -0.71, "screened hybrid": -0.64, "r²SCAN+rVV10": -0.61, "rev-vdW-DF2": -0.72}, {"member": "OH₂_S", "note": "HSE06's gap is 2.22 eV. In HSE06 at the charge 0 the group has parted, so this level includes breaking its bond. At the charge +1, r²SCAN+rVV10 has another shape or spin than HSE06, and rev-vdW-DF2 starts from that. In that shape the group has parted. At the charge +1 the same atoms were 0.2 eV lower as another defect, in HSE06, which isn't counted. At the charge 0 the same atoms were 1.7 eV lower as another defect, in HSE06, which isn't counted.", "HSE06": -0.38, "screened hybrid": -0.38, "r²SCAN+rVV10": -0.41, "rev-vdW-DF2": -0.54}, {"member": "CN_S", "note": "HSE06's gap is 2.22 eV.", "HSE06": -0.22, "screened hybrid": -0.27, "r²SCAN+rVV10": -0.25, "rev-vdW-DF2": -0.25}, {"member": "CO_S", "note": "HSE06's gap is 2.22 eV.", "HSE06": -1.14, "screened hybrid": -1.14, "r²SCAN+rVV10": -1.1, "rev-vdW-DF2": -1.01}, {"member": "N₂_S", "note": "HSE06's gap is 2.22 eV. At the charge 0 the same atoms were 0.8 eV lower as another defect, in HSE06, which isn't counted.", "HSE06": -0.75, "screened hybrid": -0.8, "r²SCAN+rVV10": -0.78, "rev-vdW-DF2": -0.7}, {"member": "CF_S", "note": "HSE06's gap is 2.22 eV.", "HSE06": -1.34, "screened hybrid": -1.29, "r²SCAN+rVV10": -1.2, "rev-vdW-DF2": -1.13}, {"member": "NO_S", "note": "HSE06's gap is 2.22 eV. At the charge +1, r²SCAN+rVV10 has another shape or spin than HSE06, and rev-vdW-DF2 starts from that. In that shape the group has parted. At the charge +1 the same atoms were 0.3 eV lower as another defect, in r²SCAN+rVV10's rough search, which isn't counted. At −1 the NO has parted, so that level joins two forms.", "HSE06": -1.14, "screened hybrid": -1.17}, {"member": "SiH_S", "note": "HSE06's gap is 2.22 eV.", "HSE06": -1.23, "screened hybrid": -1.18, "r²SCAN+rVV10": -1.16, "rev-vdW-DF2": -1.11}, {"member": "O₂_S", "note": "No such level was found in or near the gap."}, {"member": "PH_S", "note": "No such level was found in or near the gap."}]}, {"quantity": "the (0/-1) level, in eV above the middle of each method's own gap", "methods_and_checks": ["Plane-wave DFT, of single defects or pairs in free-standing monolayers, in cells of 72 to 252 sites at Γ, with no spin–orbit coupling. Each charge's lowest shape and spin was searched for, and charged cells are corrected to a lone defect. HSE06, r²SCAN+rVV10 and rev-vdW-DF2 are relaxed on their own lattices. The screened hybrid, whose exact exchange follows the sheet's screening, is a single point on HSE06's structure. X_Y is X on a site of Y, v a vacancy, ad an adatom and i an interstitial. The levels missed their lab check, by about 15% of the gap against 12 that were measured on substrates, and ordered those no better than chance. HSE06's type of doping was right in 24 of 26 cases. No formation energy was checked against a measurement."], "members": [{"member": "CH_S", "note": "HSE06's gap is 2.22 eV. In rev-vdW-DF2 a carrier spreads over the cell, unlike in HSE06.", "HSE06": -0.53, "screened hybrid": -0.48, "r²SCAN+rVV10": -0.42, "rev-vdW-DF2": -0.4}, {"member": "CH₂_S", "note": "HSE06's gap is 2.22 eV.", "HSE06": 1.36, "screened hybrid": 1.37}, {"member": "NH_S", "note": "No such level was found in or near the gap."}, {"member": "CH₃_S", "note": "HSE06's gap is 2.22 eV. At the charge 0 the same atoms were 0.1 eV lower as another defect, in HSE06, which isn't counted.", "HSE06": 0.98, "screened hybrid": 0.99, "r²SCAN+rVV10": 0.98, "rev-vdW-DF2": 1.02}, {"member": "NH₂_S", "note": "HSE06's gap is 2.22 eV.", "HSE06": 1.11, "screened hybrid": 1.12, "rev-vdW-DF2": 0.85}, {"member": "OH_S", "note": "HSE06's gap is 2.22 eV. At the charge 0, r²SCAN+rVV10 has another shape or spin than HSE06, and rev-vdW-DF2 starts from that. At the charge -1, r²SCAN+rVV10 has another shape or spin than HSE06, and rev-vdW-DF2 starts from that. At the charge -1 the carrier is lower when spread over the cell in r²SCAN+rVV10, where a higher state that holds it is counted.", "HSE06": 1.28, "screened hybrid": 1.3, "r²SCAN+rVV10": 1.29, "rev-vdW-DF2": 1.1}, {"member": "NH₃_S", "note": "HSE06's gap is 2.22 eV. At the charge 0 the same atoms were 1.6 eV lower as another defect, in HSE06, which isn't counted.", "HSE06": 0.82, "screened hybrid": 0.82, "r²SCAN+rVV10": 0.75, "rev-vdW-DF2": 0.81}, {"member": "OH₂_S", "note": "HSE06's gap is 2.22 eV. At the charge 0 the same atoms were 1.7 eV lower as another defect, in HSE06, which isn't counted. At the charge -1 the same atoms were 0.7 eV lower as another defect, in r²SCAN+rVV10's rough search, which isn't counted.", "HSE06": 1.36, "screened hybrid": 1.37, "rev-vdW-DF2": 1.21}, {"member": "CN_S", "note": "HSE06's gap is 2.22 eV.", "HSE06": 0.71, "screened hybrid": 0.69, "r²SCAN+rVV10": 0.7, "rev-vdW-DF2": 0.75}, {"member": "CO_S", "note": "HSE06's gap is 2.22 eV.", "HSE06": 0.32, "screened hybrid": 0.33, "r²SCAN+rVV10": 0.3, "rev-vdW-DF2": 0.23}, {"member": "N₂_S", "note": "HSE06's gap is 2.22 eV. At the charge -1, r²SCAN+rVV10 has another shape or spin than HSE06, and rev-vdW-DF2 starts from that. At the charge 0 the same atoms were 0.8 eV lower as another defect, in HSE06, which isn't counted. At the charge -1 the same atoms were 0.6 eV lower as another defect, in r²SCAN+rVV10's rough search, which isn't counted.", "HSE06": 0.82, "screened hybrid": 1.02, "r²SCAN+rVV10": 0.96, "rev-vdW-DF2": 0.78}, {"member": "CF_S", "note": "HSE06's gap is 2.22 eV.", "HSE06": -0.42, "screened hybrid": -0.37, "r²SCAN+rVV10": -0.34, "rev-vdW-DF2": -0.33}, {"member": "NO_S", "note": "HSE06's gap is 2.22 eV. In HSE06 at the charge -1 the group has parted, so this level includes breaking its bond. At −1 the NO has parted, so that level joins two forms.", "HSE06": 0.13, "screened hybrid": 0.09, "r²SCAN+rVV10": 0.09, "rev-vdW-DF2": 0.11}, {"member": "SiH_S", "note": "HSE06's gap is 2.22 eV.", "HSE06": -0.25, "screened hybrid": -0.2, "r²SCAN+rVV10": -0.21, "rev-vdW-DF2": -0.2}, {"member": "O₂_S", "note": "No such level was found in or near the gap."}, {"member": "PH_S", "note": "No such level was found in or near the gap."}]}]}